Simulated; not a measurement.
{"formula": "Sb3As", "space_group": "Pmm2", "property": "electric field gradients and quadrupole couplings", "method": {"name": "r²SCAN+rVV10", "program": "dft", "known_error": "In our tests on 74 crystals, 83 quadrupole couplings of various elements lay typically 10% from the measured ones, and within 25% four times in five, though small ones can be far off."}, "notes": ["The gradients are for atoms at rest. Vzz is the tensor's principal value of largest size. A coupling is the size of eQVzz/h, for the isotope's tabulated quadrupole moment Q (Stone, IAEA, INDC(NDS)-0833, 2021). A site's number counts its element's sites in the structure's order.", "Spin–orbit coupling is left out, which can move the gradients at and beside Sb. In our tests it moved some heavy elements' by next to nothing, and Bi's in Bi₂Se₃ by over half."], "structure": {"cell": {"a": 4.139, "b": 6.025, "c": 4.54}, "sites": [["Sb", "1a", 0, 0, 0], ["Sb", "1b", 0, 0.5, 0.1038], ["Sb", "1c", 0.5, 0, 0.5686], ["As", "1d", 0.5, 0.5, 0.4913]], "relaxed_in": "r²SCAN+rVV10", "starting_structure": "a calculated one from the Alexandria database"}, "values": {"sites": {"Sb1": {"Vzz_1e21_V_per_m2": -1.82, "asymmetry": 0.71, "isotope": "121Sb", "quadrupole_coupling_size_MHz": 23.9, "highest_NQR_line_MHz": 6.63}, "Sb2": {"Vzz_1e21_V_per_m2": 8.23, "asymmetry": 0.15, "isotope": "121Sb", "quadrupole_coupling_size_MHz": 108, "highest_NQR_line_MHz": 32.3}, "Sb3": {"Vzz_1e21_V_per_m2": 4.17, "asymmetry": 0.76, "isotope": "121Sb", "quadrupole_coupling_size_MHz": 54.7, "highest_NQR_line_MHz": 15.1}, "As": {"Vzz_1e21_V_per_m2": 3.88, "asymmetry": 0.44, "Vzz_axis": "along a", "isotope": "75As", "quadrupole_coupling_size_MHz": 29.2, "highest_NQR_line_MHz": 15.1}}}, "ground_state": {"method": "r²SCAN+rVV10", "program": "dft", "energy_above_hull_meV_per_atom": 35, "magnetic_order": "none"}, "notes_on_the_results": {"notes": ["By Löwdin's projections, As's p orbital along the axis of Vzz holds 1.07 electrons, and the two across it 1.18 each on average. These counts move charge from anions to cations, so they compare only between sites with like neighbours, and to about 0.03 electron. In our tests an imbalance of under 0.2 electron followed the gradient poorly.", "At Sb1, Sb2 and Sb3, a coarser mesh of k-points may change the gradient by up to a quarter, or by 0.04 × 10²¹ V/m² where it is small."]}, "run_times": {"this_property": ["r²SCAN+rVV10 single point with electric field gradients, 2 runs (4 atoms): 23 s (3,510 k-points) and 48 s (8,892 k-points) on 16 vCPUs (AMD EPYC).", "r²SCAN+rVV10 single point (4 atoms, 1,848 k-points): 17 s on 16 vCPUs (AMD EPYC).", "Together these used 23 vCPU-minutes."]}}